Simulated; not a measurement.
{"formula": "Sc3HfPt2", "space_group": "Pmc2_1", "property": "electric field gradients and quadrupole couplings", "method": {"name": "r²SCAN", "program": "dft", "known_error": "These runs use's own PAW data, which differ from the ground state's."}, "notes": ["The gradients are for atoms at rest. Vzz is the tensor's principal value of largest size. A coupling is the size of eQVzz/h, for the isotope's tabulated quadrupole moment Q (Stone, IAEA, INDC(NDS)-0833, 2021). A site's number counts its element's sites in the structure's order.", "Spin–orbit coupling is left out, which can move the gradients at and beside Hf and Pt. In our tests it moved some heavy elements' by next to nothing, and Bi's in Bi₂Se₃ by over half."], "caution": "Some of these results are doubtful; see the notes after them.", "structure": {"cell": {"a": 4.516, "b": 8.236, "c": 6.51}, "sites": [["Sc", "2a", 0, 0.077, 0], ["Sc", "2a", 0, 0.3266, 0.3646], ["Sc", "2b", 0.5, 0.1693, 0.6604], ["Hf", "2b", 0.5, 0.4247, 0.0212], ["Pt", "2a", 0, 0.3504, 0.7783], ["Pt", "2b", 0.5, 0.1576, 0.2503]], "relaxed_in": "r²SCAN", "starting_structure": "a calculated one from the Alexandria database"}, "values": {"sites": {"Sc1": {"Vzz_1e21_V_per_m2": -0.82, "asymmetry": 0.69, "isotope": "45Sc", "quadrupole_coupling_size_MHz": 4.35, "highest_NQR_line_MHz": 0.885}, "Sc2": {"Vzz_1e21_V_per_m2": 1.97, "asymmetry": 0.4, "isotope": "45Sc", "quadrupole_coupling_size_MHz": 10.5, "highest_NQR_line_MHz": 2.21}, "Sc3": {"Vzz_1e21_V_per_m2": -2.26, "asymmetry": 0.32, "isotope": "45Sc", "quadrupole_coupling_size_MHz": 12.0, "highest_NQR_line_MHz": 2.55}, "Hf": {"Vzz_1e21_V_per_m2": -9.16, "asymmetry": 0.71, "isotope": "177Hf", "quadrupole_coupling_size_MHz": 746, "highest_NQR_line_MHz": 151}, "Pt1": {"Vzz_1e21_V_per_m2": -19.0, "asymmetry": 0.79, "Vzz_axis": "along a"}, "Pt2": {"Vzz_1e21_V_per_m2": 19.4, "asymmetry": 0.27, "Vzz_axis": "at 44° to its shortest bond (to Hf)"}}}, "ground_state": {"method": "r²SCAN", "program": "dft", "energy_above_hull_meV_per_atom": 36, "magnetic_order": "none"}, "notes_on_the_results": {"notes": ["By Löwdin's projections in the DFT code, Pt1's d orbitals hold 8.90 electrons, and dxy + dx²−y² − (dxz + dyz)/2 − dz² is +0.06, with z along the axis of Vzz; Pt2's d orbitals hold 8.93 electrons, and dxy + dx²−y² − (dxz + dyz)/2 − dz² is −0.01, with z along the axis of Vzz. These counts move charge from anions to cations, so they compare only between sites with like neighbours, and to about 0.03 electron. A positive imbalance makes Vzz more positive, but uneven p orbitals, which aren't counted, often outweigh it.", "The gradient at Pt1 and Pt2 is what is left of large parts that cancel.", "At Sc1, Sc2, Sc3 and Hf, a coarser mesh of k-points may change the gradient by up to a quarter, or by 0.04 × 10²¹ V/m² where it is small.", "We haven't compared a gradient at Pt1 and Pt2 with measurement, so the known error doesn't cover it."]}, "run_times": {"this_property": ["r²SCAN single point with electric field gradients (12 atoms, 792 k-points): 2.3 min on 4 vCPUs (Intel Xeon).", "r²SCAN single point with electric field gradients on a coarser k-mesh as a check (12 atoms, 360 k-points): 2.0 min on 4 vCPUs (Intel Xeon).", "r²SCAN single point (12 atoms, 360 k-points): 90 s on 4 vCPUs (AMD EPYC).", "Together these used 23 vCPU-minutes."]}}